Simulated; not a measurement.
{"formula": "Ag2Nb4O11", "space_group": "Cc", "property": "effective masses", "method": {"name": "r²SCAN without spin–orbit coupling or phonons, as the bare bands' conductivity masses, averaged over each edge's carriers at 300 K", "program": "The DFT code and BoltzTraP2 26.3.1", "known_error": "We have no test on bands as narrow as its holes', whose masses depend strongly on the functional, and whose real carriers often hop as small polarons, while in our tests the electrons' masses of 12 semiconductors were 8% off HSE06's."}, "notes": ["A carrier's mass is the harmonic mean over directions.", "The distance to the next band is the least at one k-point, among the states within 0.1 eV of the edge.", "Coordinates of k are in the reciprocal axes of the conventional cell.", "The remaining notes are on the crystal's structure and ground state.", "r²SCAN puts Cu's and Ag's filled d levels too high, so such a compound's gap is typically 0.8 to 1.5 eV too narrow, and can close."], "values": {"electron_mass_mₑ": 1.9, "electron_masses_by_direction_mₑ": {"at 9° from [10−1]": 1.1, "along b": 3.1, "at 18° from [101]": 3.4}, "electron_density_of_states_mass_mₑ": 3.0, "effective_density_of_conduction_states_at_300_K_per_cm3": 1.3e+20, "conduction_bottom_at": "zone-boundary point k = (1, 0, 0)", "distance_to_the_next_conduction_band_eV": 0.04, "hole_mass_mₑ": 8.7, "hole_masses_by_direction_mₑ": {"along c": 4.3, "along b": 17, "normal to the bc plane": 18}, "hole_density_of_states_mass_mₑ": 10, "effective_density_of_valence_states_at_300_K_per_cm3": 8.5e+20, "valence_top_at": "near k = (0.53, 0, −0.11)", "distance_to_the_next_valence_band_eV": 0.0}, "structure": {"cell": {"a": 11.048, "b": 6.106, "c": 12.822, "beta": 105.65}, "sites": [["Ag", "4a", 0, 0.2367, 0], ["Ag", "4a", 0.1588, 0.261, 0.4807], ["Nb", "4a", 0.0746, 0.3765, 0.7466], ["Nb", "4a", 0.2464, 0.0732, 0.2343], ["Nb", "4a", 0.3349, 0.2384, 0.9938], ["Nb", "4a", 0.3915, 0.4244, 0.7357], ["O", "4a", -0.0094, 0.3656, 0.5728], ["O", "4a", 0.0692, 0.019, 0.7362], ["O", "4a", 0.1474, 0.3645, 0.8943], ["O", "4a", 0.1831, 0.3617, 0.231], ["O", "4a", 0.2315, 0.087, 0.0744], ["O", "4a", 0.2259, 0.2558, 0.7044], ["O", "4a", 0.3022, 0.0071, 0.3871], ["O", "4a", 0.3385, 0.4896, 0.5774], ["O", "4a", 0.4087, 0.2452, 0.2587], ["O", "4a", 0.3999, 0.4142, 0.8885], ["O", "4a", 0.4534, 0.1353, 0.7358]], "relaxed_in": "r²SCAN", "starting_structure": "a measured one from the Crystallography Open Database"}, "ground_state": {"method": "r²SCAN", "program": "dft", "energy_above_hull_meV_per_atom": 4, "magnetic_order": "none"}, "run_times": {"this_property": ["r²SCAN single point with band energies, 6 runs (34 atoms, 24 k-points): from 26 s (bands at 43 k-points) to 3.1 min (bands at 263 k-points) on 16 vCPUs (AMD EPYC), summing to 11 min.", "r²SCAN single point with band energies (34 atoms, 24 k-points, bands at 2 k-points): 30 s on 4 vCPUs (AMD EPYC).", "BoltzTraP2, band interpolation and Boltzmann transport (34 atoms, 12 bands, 718 irreducible k-points): 26 s on 4 vCPUs (AMD EPYC).", "Together these used 2.9 vCPU-hours."]}}